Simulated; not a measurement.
{"formula": "C11H11NO2", "space_group": "P2_1/m", "property": "spin–orbit splittings at the band edges", "method": {"name": "r²SCAN with spin–orbit coupling", "program": "dft", "known_error": "In our tests on 11 semiconductors with no atom heavier than tellurium, r²SCAN's split-off energies were typically 5% under the measured ones (in Carrier and Wei, arXiv:cond-mat/0403409), while its gaps are usually too narrow, and its spin splittings have had only one test against measurement (Sakano et al., arXiv:1205.3005)."}, "notes": ["The bands, and so the gap, were made self-consistent with spin–orbit coupling, with no atom moved.", "The crystal has an inversion, which with time reversal keeps every level twofold, so no band's spins are split.", "Coordinates of k are in the reciprocal axes of the conventional cell.", "The remaining notes are on the crystal's structure and ground state.", "In a crystal of molecules, the gap in r²SCAN+rVV10 was typically 35 to 45% narrower than by G₀W₀ in our tests."], "structure": {"cell": {"a": 6.313, "b": 6.62, "c": 10.704, "beta": 94.79}, "sites": [["C", "2e", 0.0281, 0.25, 0.0098], ["C", "2e", 0.6009, 0.25, 0.9236], ["C", "2e", 0.6589, 0.25, 0.0518], ["C", "2e", 0.7551, 0.25, 0.8384], ["C", "2e", 0.7947, 0.25, 0.3365], ["C", "2e", 0.8735, 0.25, 0.0965], ["C", "2e", 0.9375, 0.25, 0.2308], ["C", "2e", 0.9615, 0.25, 0.4466], ["C", "2e", 0.969, 0.25, 0.8826], ["C", "4f", 0.3421, 0.5594, 0.6559], ["H", "2e", 0.0887, 0.25, 0.8158], ["H", "2e", 0.1942, 0.25, 0.0442], ["H", "2e", 0.4339, 0.25, 0.8905], ["H", "2e", 0.5361, 0.25, 0.1165], ["H", "2e", 0.7122, 0.25, 0.7383], ["H", "4f", 0.2473, 0.077, 0.663], ["H", "4f", 0.4074, 0.5593, 0.5648], ["H", "4f", 0.474, 0.5605, 0.7281], ["O", "2e", 0.1574, 0.25, 0.4031], ["O", "2e", 0.938, 0.25, 0.5572], ["N", "2e", 0.1369, 0.25, 0.2687]], "relaxed_in": "r²SCAN+rVV10", "starting_structure": "a measured one from the Crystallography Open Database"}, "values": {"r²SCAN_gap_without_the_coupling_eV": 3.13, "r²SCAN_gap_with_the_coupling_eV": 3.13, "valence_top_at": "zone-boundary point k = (0, 0, 0.5)", "conduction_bottom_at": "zone-boundary point k = (0.5, 0, 0)", "valence_spin_splitting_meV": 0, "valence_spin_splitting_coefficient_α_eV_Å": 0, "conduction_spin_splitting_meV": 0, "conduction_spin_splitting_coefficient_α_eV_Å": 0}, "ground_state": {"method": "r²SCAN+rVV10", "program": "dft", "energy_above_hull_meV_per_atom": 237, "magnetic_order": "none"}, "notes_on_the_results": {"notes": ["Without the coupling, neither edge is a threefold level that lies clear of the other bands, so no split-off energy is given.", "The remaining notes are on the crystal's structure and ground state.", "Its volume ends 9% smaller and its cell's b ends 6% shorter than in the measured structure from which it began. The calculation leaves out thermal and zero-point expansion."]}, "run_times": {"this_property": ["r²SCAN single point, 2 runs (50 atoms): 4 s (24 k-points) and 15 s (90 k-points) on 16 vCPUs.", "r²SCAN single point with band energies, 3 runs (50 atoms, 24 k-points): from 7 s (bands at 10 k-points) to 56 s (bands at 74 k-points) on 16 vCPUs (Intel Xeon), summing to 83 s.", "r²SCAN+SOC single point with band energies (50 atoms, 24 k-points, with a search for the band edges over many further k-points): 20 s on 16 vCPUs (Intel Xeon).", "Together these used 33 vCPU-minutes."]}}